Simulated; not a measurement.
{"material": "amorphous Ga₂₃Ge₈Te₄₈Se₂₁", "family": "selector and phase-change alloys", "design": {"base": "Te", "second": "Ge", "second_percent": 8, "third": "Ga", "third_percent": 23, "fourth": "Se", "fourth_percent": 21}, "nominal_atomic_percent": {"Ga": 23.0, "Ge": 8.0, "Se": 21.0, "Te": 48.0}, "method": "One cell of this glass, which learned potentials quenched from the melt and DFT then relaxed. One cell's values scatter about the glass's. The melts were cooled under a load, which was chosen to bring six trial glasses near their measured densities. So fast a quench leaves more disorder than a real glass has, and the composition may really crystallise or unmix. VASP then calculated the cells in r²SCAN+rVV10 at one k-point, without spin. A cell counts as relaxed if no force is over 0.15 eV/Å. A learned potential proposes how the ions follow a strain or a field, and directions in which it slides are pinned. That can leave one cell's modulus a fifth too high. The moduli are Voigt's averages, an upper bound. Neighbours are counted within 0.4 Å of the sum of their covalent radii but not across four-membered rings, and their means are over the atoms. The mean bond length averages each kind of bond's median. The formation energy is from the elements' crystals and molecules, whose runs had their own cutoff and k-meshes, with no correction. The electrons' responses are plain r²SCAN's. The spectrum is of independent electrons on a finer mesh, with the empty bands raised by HSE06's shift. Tauc's line is fitted where α is 100,000 to 400,000 per cm. The index is at 1550 nm, from that spectrum alone. The index leaves out the defects' absorption, below the Tauc gap or under 0.25 eV in r²SCAN. A nearly gapless cell's index can be a fifth from the others'.", "check_against_measurements": {"summary": "Against measurements on chalcogenide films and glasses, this method's mean error, and its root-mean-square error in a change, were: density 3% low and 4% (32 cases, and 1 with no value); Young's modulus 14% low and 20% (32 cases); index 7% high and 11% (18 cases); dielectric constant κ 4% high and 24% (8 cases, and 2 with no value); Tauc gap 22% low and 29% (27 cases). Over amorphous materials of all sorts, they were 1% high and 2% for 50 bond lengths, and 1% high and 13% for 53 coordination numbers. Between like materials the Tauc gap did no better than predicting no change. There were too few cases to judge dielectric constant κ. No formation energy or thermal conductivity was compared.", "properties": {"density": {"bar": "met", "least_change_taken_as_resolved": "10%"}, "Young's modulus": {"bar": "missed, with an error in a change of 20%, against a bar of 13% and 44% for predicting no change", "least_change_taken_as_resolved": "22%"}, "refractive index": {"bar": "missed, with an error in a change of 11%, against a bar of 3.5% and 22% for predicting no change", "least_change_taken_as_resolved": "13%"}, "mean bond length": {"bar": "missed, with an error in a change of 2.7% among films, against a bar of 2% and 22% for predicting no change", "least_change_taken_as_resolved": "4%"}, "mean coordination number": {"bar": "missed, with an error in a change of 13% (15% among films), against a bar of 10% and 69% for predicting no change", "least_change_taken_as_resolved": "17%"}}, "failed": {"Tauc gap, between like materials": "an error in a change of 29%, against a bar of 9% and 24% for predicting no change"}}, "atoms_in_the_cell": {"Ga": 24, "Ge": 8, "Se": 21, "Te": 49}, "density_g_per_cm3": 5.159, "youngs_modulus_gpa": 24.108, "mean_coordination": 2.902, "mean_bond_length_angstrom": 2.596, "formation_energy_ev_per_atom": -0.245, "bulk_modulus_gpa": 16.982, "shear_modulus_gpa": 9.541, "failures": [], "structure_from_the_learned_potential": {"cubic_cell_side_angstrom": 14.851, "positions_angstrom": {"Ga": [[7.653, 6.221, 1.37], [11.843, 8.24, 2.607], [4.795, 2.703, 7.821], [3.601, 5.559, 8.35], [2.938, 11.479, 1.013], [1.854, 0.624, 5.942], [13.398, 6.568, 10.802], [10.183, 11.365, 0.268], [12.682, 2.907, 12.428], [6.802, 6.239, 7.97], [7.865, 3.375, 14.714], [11.503, 11.566, 3.991], [2.552, 12.048, 4.684], [10.429, 6.492, 9.269], [2.719, 14.168, 14.386], [13.818, 5.469, 3.64], [7.149, 1.326, 2.904], [10.167, 3.547, 3.248], [10.367, 0.11, 5.38], [6.628, 12.08, 9.511], [10.403, 14.626, 2.033], [8.384, 9.312, 2.923], [5.845, 4.021, 11.05], [3.148, 0.347, 2.315]], "Ge": [[13.207, 8.501, 5.605], [3.418, 13.958, 8.74], [9.361, 14.05, 8.783], [4.974, 10.257, 3.87], [4.2, 4.69, 0.091], [0.929, 10.929, 13.2], [8.631, 11.938, 12.35], [12.662, 0.215, 10.554]], "Se": [[7.9, 12.015, 14.628], [10.06, 8.997, 1.1], [2.626, 10.166, 3.004], [8.896, 5.185, 8.031], [9.554, 10.366, 4.745], [6.409, 10.326, 2.004], [12.55, 5.473, 8.926], [4.924, 12.392, 4.87], [2.082, 1.382, 0.412], [13.336, 9.949, 3.606], [8.055, 3.146, 4.192], [13.093, 6.506, 1.642], [5.347, 6.167, 10.036], [11.011, 1.802, 11.14], [6.146, 4.279, 1.41], [11.695, 12.566, 1.775], [0.848, 12.548, 0.23], [4.402, 13.374, 1.249], [2.592, 3.35, 8.645], [6.409, 2.305, 9.488], [4.253, 11.795, 9.188]], "Te": [[10.589, 9.143, 8.85], [7.454, 10.069, 10.975], [11.825, 1.485, 3.529], [14.187, 1.555, 8.915], [1.799, 7.485, 8.283], [1.345, 3.192, 5.903], [10.748, 7.531, 5.021], [6.871, 7.558, 14.11], [9.627, 1.428, 7.491], [2.371, 8.571, 10.766], [9.758, 6.469, 11.976], [8.452, 13.979, 3.702], [0.516, 3.361, 3.047], [4.168, 7.255, 14.561], [0.848, 13.716, 7.831], [3.516, 10.394, 13.552], [7.781, 14.137, 11.02], [10.19, 0.793, 14.525], [0.202, 2.928, 11.291], [14.135, 14.251, 12.604], [5.187, 4.879, 6.308], [12.194, 13.157, 5.852], [1.177, 14.134, 3.774], [7.705, 6.986, 3.812], [2.486, 5.181, 2.128], [8.335, 3.995, 12.126], [0.428, 6.999, 5.171], [4.696, 1.852, 3.686], [4.039, 13.441, 12.324], [1.409, 11.091, 6.79], [13.212, 9.65, 7.913], [12.54, 5.454, 13.111], [0.516, 4.973, 13.69], [4.42, 8.465, 5.684], [11.628, 12.956, 9.489], [13.032, 1.421, 14.57], [0.375, 12.046, 10.953], [7.957, 12.466, 7.333], [6.639, 8.791, 7.286], [11.681, 4.807, 5.089], [9.898, 4.737, 0.887], [14.178, 8.995, 13.89], [4.454, 0.34, 6.586], [4.091, 3.151, 12.832], [12.576, 8.954, 11.528], [1.165, 5.975, 11.097], [7.132, 0.923, 0.24], [3.092, 0.656, 10.799], [11.161, 11.843, 12.772]]}}, "structure_relaxed_by_dft": {"cubic_cell_side_angstrom": 14.846, "positions_angstrom": {"Ga": [[7.646, 6.226, 1.322], [11.808, 8.185, 2.68], [4.881, 2.748, 7.761], [3.654, 5.565, 8.35], [3.035, 11.52, 1.162], [1.954, 0.651, 5.895], [13.619, 6.647, 10.715], [10.12, 11.244, 0.251], [12.645, 3.108, 12.378], [6.881, 6.176, 7.919], [7.869, 3.366, 14.665], [11.463, 11.505, 3.986], [2.569, 12.07, 4.694], [10.343, 6.616, 9.325], [2.492, 14.1, 14.372], [13.813, 5.469, 3.748], [7.181, 1.299, 2.854], [10.173, 3.506, 3.213], [10.302, 0.076, 5.311], [6.621, 12.089, 9.447], [10.414, 14.567, 1.964], [8.36, 9.271, 2.941], [5.818, 4.0, 11.028], [3.157, 0.39, 2.251]], "Ge": [[13.11, 8.425, 5.735], [3.602, 14.052, 8.6], [9.342, 14.108, 8.758], [5.01, 10.241, 3.915], [4.169, 4.668, 0.115], [1.081, 10.735, 13.484], [8.599, 11.816, 12.321], [12.646, 0.343, 10.584]], "Se": [[7.848, 11.923, 14.6], [10.033, 8.904, 1.14], [2.649, 10.133, 3.075], [8.972, 5.137, 8.063], [9.532, 10.291, 4.778], [6.403, 10.312, 2.013], [12.525, 5.733, 8.863], [4.932, 12.44, 4.777], [2.003, 1.378, 0.37], [13.304, 9.887, 3.696], [8.072, 3.092, 4.185], [13.157, 6.511, 1.724], [5.435, 6.153, 9.987], [10.985, 1.941, 11.12], [6.169, 4.242, 1.377], [11.668, 12.466, 1.733], [0.821, 12.403, 0.424], [4.408, 13.479, 1.079], [2.671, 3.334, 8.629], [6.4, 2.252, 9.488], [4.265, 11.823, 9.039]], "Te": [[10.144, 9.25, 8.856], [7.313, 10.012, 10.895], [11.808, 1.443, 3.479], [14.171, 1.687, 8.93], [1.92, 7.568, 8.491], [1.373, 3.211, 5.902], [10.654, 7.439, 5.055], [6.724, 7.482, 14.05], [9.508, 1.457, 7.37], [2.691, 8.401, 11.019], [9.515, 6.518, 11.951], [8.428, 13.911, 3.596], [0.479, 3.341, 3.097], [4.07, 7.237, 14.82], [0.969, 13.792, 7.844], [3.697, 10.364, 13.757], [7.77, 14.078, 10.999], [10.174, 0.764, 14.459], [0.201, 2.962, 11.29], [14.052, 14.357, 12.708], [5.207, 4.913, 6.254], [12.123, 13.144, 5.819], [1.222, 14.168, 3.74], [7.612, 6.948, 3.791], [2.502, 5.12, 2.17], [8.322, 3.982, 12.067], [0.402, 6.968, 5.387], [4.714, 1.917, 3.606], [3.328, 13.124, 12.076], [1.265, 11.197, 6.73], [12.756, 9.808, 7.94], [12.539, 5.697, 13.04], [0.439, 5.161, 13.818], [4.439, 8.573, 5.824], [11.608, 13.07, 9.559], [13.029, 1.477, 14.482], [0.79, 11.832, 11.146], [8.028, 12.439, 7.313], [6.783, 8.75, 7.281], [11.65, 4.739, 5.126], [9.905, 4.716, 0.853], [13.996, 9.075, 13.847], [4.602, 0.449, 6.418], [4.081, 3.132, 12.841], [13.461, 9.263, 11.076], [1.312, 5.855, 11.186], [7.18, 0.893, 0.176], [3.116, 0.674, 10.744], [11.1, 11.379, 12.731]]}}, "run_times": ["melt and quench on a learned NEP in LAMMPS, and an anneal on PET-MAD-S 1.6, 6 runs (98 to 102 atoms): 1,112 to 1,339 s each on 4 vCPUs (AMD EPYC).", "r²SCAN+rVV10 relaxation in VASP, 6 runs (98 to 102 atoms): 444 to 1,373 s each on 16 vCPUs (AMD EPYC, Intel Xeon).", "r²SCAN response to a field in VASP, 3 runs (98 to 102 atoms): 1,761 to 3,009 s each on 16 vCPUs (AMD EPYC, Intel Xeon).", "r²SCAN+rVV10 force constants in VASP, 3 runs (98 to 102 atoms): 618 to 972 s each on 16 vCPUs (AMD EPYC, Intel Xeon).", "r²SCAN+rVV10 elastic constants in VASP, 6 runs (98 to 102 atoms): 760 to 1,311 s each on 16 vCPUs (AMD EPYC, Intel Xeon).", "HSE06 levels in VASP, 4 runs (98 to 102 atoms): 152 to 315 s each on 16 vCPUs (AMD EPYC, Intel Xeon).", "r²SCAN optical spectrum in VASP, 4 runs (98 to 102 atoms): 571 to 1,004 s each on 16 vCPUs (AMD EPYC).", "r²SCAN response to a field in VASP, with no result: 140 s on 16 vCPUs (AMD EPYC)."]}